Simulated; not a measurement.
{"formula": "Ni2Ga", "space_group": "P6_3/mmc", "property": "plasma frequency and Fermi velocity", "method": {"name": "r²SCAN", "program": "The DFT code and BoltzTraP2 26.3.1", "known_error": "In our tests on 28 metals, its plasma frequencies missed the measured ones by 13% in the median and were mostly too high, most of all in the magnets Fe and FeSn, at 1.7 and 2.6 times the measured."}, "notes": ["BoltzTraP2 interpolated the bands from 231 irreducible k-points. The sums over the Fermi surface are at 300 K, without spin–orbit coupling. The plasma frequency is Drude's, unscreened. All electrons are taken to have one mean free path λ, which isn't calculated. Correlations that make electrons heavier are left out.", "The remaining notes are on the crystal's structure and ground state.", "A real form can lie above another if it is made at high pressure or temperature. DFT can also misrank two forms, as r²SCAN puts rutile above anatase, and hcp Co above bcc."], "values": {"plasma_frequency_eV": 4.56, "rms_fermi_velocity_1e5_m_per_s": 4.9, "resistivity_times_mean_free_path_1e-16_ohm_m2": 11.8, "lowest_plasma_frequency_eV": 3.02, "highest_plasma_frequency_eV": 5.16, "resistivity_times_mean_free_path_along_best_axis_1e-16_ohm_m2": 9.35, "resistivity_times_mean_free_path_along_worst_axis_1e-16_ohm_m2": 25.3}, "structure": {"cell": {"a": 3.998, "c": 4.962}, "sites": [["Ni", "2a", 0, 0, 0], ["Ni", "2c", "1/3", "2/3", 0.25], ["Ga", "2d", "1/3", "2/3", 0.75]], "relaxed_in": "r²SCAN", "starting_structure": "a calculated one from the Materials Project"}, "ground_state": {"method": "r²SCAN", "program": "dft", "energy_above_hull_meV_per_atom": 32, "magnetic_order": "none"}, "notes_on_the_results": {"notes": ["The plasma frequency is 5.16 eV in the ab plane and 3.02 along c, with a root mean square of 4.56.", "The resistivity times λ is 9.35 × 10⁻¹⁶ Ω m² in the ab plane and 25.3 along c, with a harmonic mean of 11.8.", "The remaining notes are on the crystal's structure and ground state.", "The crystal lies 32 meV per atom above another structure of this formula, one built by analogy with a form of Pt₂Ga, in space group Pmma."]}, "run_times": {"this_property": ["r²SCAN single point with band energies, 3 runs (6 atoms, 800 k-points): from 12 s (bands at 114 k-points) to 26 s (bands at 320 k-points) on 4 vCPUs (AMD EPYC), summing to 53 s.", "BoltzTraP2, band interpolation and Boltzmann transport, 2 runs (6 atoms, 7 bands): 8 s (114 irreducible k-points) and 8 s (231 irreducible k-points) on 4 vCPUs (Intel Xeon).", "Together these used 4.6 vCPU-minutes."]}}